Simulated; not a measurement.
{"formula": "SrSn3Te4", "space_group": "P4/mmm", "property": "Seebeck coefficient against doping and temperature", "of": {"carriers": "electrons"}, "method": {"name": "Boltzmann equation at a constant relaxation time, on r²SCAN's bands with spin–orbit coupling and without rVV10", "program": "The DFT code and BoltzTraP2 26.3.1", "known_error": "In our tests on six undoped semimetals at 300 K, it had the wrong sign in four, and missed the measured coefficients by 9 to 177 μV/K. In later tests with the DFT code on ScAs and WSi₂, whose bands overlap by over 1 eV, it had the right signs, and missed their small coefficients by up to 7 μV/K. In our tests on 18 doped crystals with gaps under 1 eV in r²SCAN, it missed 76 measured coefficients by 24 μV/K in the median, and nine in ten by under 100. Our checks add no k-points between the lines that a note describes, so a value can occasionally be off by several times what they show, above all where many bands cross near an edge, as in a supercell."}, "notes": ["The undoped values hang on the gap, and the coefficient above all on the assumption that electrons and holes have the same relaxation time. At 300 K they hold only for a perfect crystal, since a real one's defects can outnumber so few carriers.", "Each mass is that of one parabolic band with as many electrons and the same conductivity or Seebeck coefficient. Those are of the electrons alone, and count the undoped crystal's own among them.", "The values without an axis are for grains of all orientations side by side.", "While one sign of carrier conducts, the coefficient depends on how the relaxation time changes with energy, and not on its length. The second set of values has scattering in proportion to the density of states, which in doped crystals missed measurements by more, nearly always falling short, and sometimes had the wrong sign.", "Doping only moves the Fermi level in the static crystal's bands, which is crude at 10²¹ per cm³. Phonon drag and polarons are left out, and whether the crystal can be so doped or so heated isn't calculated.", "The remaining notes are on the crystal's structure and ground state.", "The ground state's two gaps alone don't show whether spin–orbit coupling has inverted the bands.", "With spin–orbit coupling a gap in r²SCAN+rVV10 is usually too narrow, unless the bands are inverted, so it needn't be nearer the real one than the gap without."], "caution": "Some of these results are doubtful; see the notes after them.", "values": {"net_doping_per_cm3": [1e+18, 1e+19, 1e+20, 1e+21], "seebeck_coefficient_microvolt_per_K": {"300 K": [-212, -116, -75, -53], "600 K": [-23, -224, -152, -102], "900 K": [45, -118, -225, -142]}, "seebeck_coefficient_with_scattering_by_density_of_states_microvolt_per_K": {"300 K": [-104, -4, -6, -7], "600 K": [26, -46, -10, -13], "900 K": [45, 10, -21, -25]}, "seebeck_coefficient_by_axis_microvolt_per_K": {"a": {"300 K": [-210, -116, -79, -57], "600 K": [32, -223, -159, -107], "900 K": [98, -75, -233, -148]}, "c": {"300 K": [-216, -117, -67, -43], "600 K": [-176, -227, -137, -88], "900 K": [-175, -245, -207, -127]}}, "conductivity_over_relaxation_time_1e18_per_ohm_m_s": {"300 K": [0.31, 1.9, 12, 80], "600 K": [0.56, 1.6, 11, 81], "900 K": [2.2, 2.4, 11, 81]}, "conductivity_over_relaxation_time_by_axis_1e18_per_ohm_m_s": {"a": {"300 K": [0.31, 1.9, 12, 88], "600 K": [0.62, 1.6, 12, 90], "900 K": [2.7, 2.7, 11, 91]}, "c": {"300 K": [0.31, 2.0, 12, 66], "600 K": [0.45, 1.6, 11, 64], "900 K": [1.3, 1.8, 9.5, 63]}}, "undoped_seebeck_coefficient_microvolt_per_K": {"300 K": 93, "600 K": 98, "900 K": 64}, "undoped_seebeck_coefficient_with_scattering_by_density_of_states_microvolt_per_K": {"300 K": 129, "600 K": 65, "900 K": 48}, "undoped_seebeck_coefficient_by_axis_microvolt_per_K": {"a": {"300 K": 118, "600 K": 154, "900 K": 117}, "c": {"300 K": 32, "600 K": -92, "900 K": -162}}, "undoped_conductivity_over_relaxation_time_1e18_per_ohm_m_s": {"300 K": 0.045, "600 K": 0.57, "900 K": 2.2}, "undoped_conductivity_over_relaxation_time_by_axis_1e18_per_ohm_m_s": {"a": {"300 K": 0.047, "600 K": 0.66, "900 K": 2.7}, "c": {"300 K": 0.04, "600 K": 0.39, "900 K": 1.3}}, "undoped_carriers_of_each_sign_per_cm3": {"300 K": 4.9e+16, "600 K": 1.2e+18, "900 K": 7.2e+18}, "fermi_level_above_the_conduction_band_bottom_eV": {"300 K": [0.02, 0.11, 0.26, 0.49], "600 K": [-0.04, 0.06, 0.23, 0.47], "900 K": [-0.06, -0.01, 0.17, 0.45]}, "conductivity_mass_in_electron_masses": {"300 K": [0.091, 0.15, 0.23, 0.35], "600 K": [0.16, 0.18, 0.25, 0.35], "900 K": [0.22, 0.23, 0.27, 0.35]}, "seebeck_mass_in_electron_masses": {"300 K": [0.11, 0.2, 0.56, 1.8], "600 K": [0.25, 0.32, 0.67, 1.8], "900 K": [0.57, 0.6, 0.9, 1.9]}, "highest_power_factor_over_relaxation_time_1e10_W_per_m_K2_s": {"300 K": 23, "600 K": 85, "900 K": 170}, "doping_at_that_power_factor_per_cm3": {"300 K": 1e+21, "600 K": 1e+21, "900 K": 1e+21}, "seebeck_coefficient_at_that_power_factor_microvolt_per_K": {"300 K": -53, "600 K": -102, "900 K": -142}, "with_a_coefficient_of_at_least_100_microvolt_per_K": {"highest_power_factor_over_relaxation_time_1e10_W_per_m_K2_s": {"300 K": 3.5}, "doping_at_that_power_factor_per_cm3": {"300 K": 2e+19}, "seebeck_coefficient_at_that_power_factor_microvolt_per_K": {"300 K": -100}}, "gap_of_these_bands_eV": 0.13}, "structure": {"cell": {"a": 4.54, "c": 12.906}, "sites": [["Sr", "1a", 0, 0, 0], ["Sn", "1b", 0, 0, 0.5], ["Sn", "2h", 0.5, 0.5, 0.2534], ["Te", "1c", 0.5, 0.5, 0], ["Te", "1d", 0.5, 0.5, 0.5], ["Te", "2g", 0, 0, 0.2566]], "relaxed_in": "r²SCAN+rVV10", "starting_structure": "a calculated one, made by putting other elements into a structure from the Materials Project or the Crystallography Open Database and relaxing it with the learned potential PET-OMat"}, "ground_state": {"method": "r²SCAN+rVV10", "program": "dft", "energy_above_hull_meV_per_atom": 28, "magnetic_order": "none"}, "notes_on_the_results": {"notes": ["The undoped crystal's own electrons and holes change the coefficient by 10 μV/K or more up to 10¹⁹ per cm³ at 600 K and up to 10¹⁹ at 900 K, and the second set's often at heavier doping and lower temperature too. Those values, of which some even have their sign reversed, hang on the gap, and on giving electrons and holes the same relaxation time. r²SCAN usually makes a gap too narrow. HSE06 gives these bands a gap of 0.29 eV.", "The bands have a gap of 0.13 eV, against a gap of 0.39 eV without spin–orbit coupling. A narrow gap or an overlap can change much with the method, and these results with it.", "The sums count the calculated bands' states within 1.2 eV of the band edges, with BoltzTraP2's limit on the Fermi function's argument (fd._FD_XMAX) set to 60. For the second set, our script finds the mean squared velocity at each energy in bins of 0.005 meV, on up to eight randomly shifted k-meshes.", "BoltzTraP2 interpolated the bands from 668 k-points that symmetry leaves distinct, and misses further points near the edges by about 2 meV. The crystal's lattice planes lie up to 12.9 Å apart, so each k-point near a band edge was put on a line of 16 across the zone, at right angles to those planes. As a check, the sums were repeated with lines of half as many, and with a Fourier series that is smoother from one line to the next, and on a coarser mesh of the interpolated bands, each time with other random shifts. That changes the given tables of Seebeck coefficients and conductivities by 5% or less, with a coefficient's size taken as at least 86 μV/K and at most 500.", "The highest power factor is sought among the dopings of 10¹⁷ to 10²¹ per cm³ that give the coefficient the carriers' own sign, and leave the Fermi level within 0.5 eV of the gap. At 300, 600 and 900 K it is still rising at one of those limits. At 300 K its coefficient is under 100 μV/K in size, so the carriers' own conduction of heat would leave a poor thermoelectric.", "The remaining notes are on the crystal's structure and ground state.", "In r²SCAN+rVV10, a gap as narrow as this crystal's is often half the real one, or less."]}, "run_times": {"this_property": ["r²SCAN single point, 2 runs (8 atoms): 7 s (32 k-points) and 14 s (128 k-points) on 4 vCPUs (AMD EPYC).", "r²SCAN single point with band energies, 3 runs (8 atoms, 100 k-points): from 10 s (bands at 13 k-points) to 27 s (bands at 69 k-points) on 4 vCPUs (AMD EPYC), summing to 54 s.", "r²SCAN+SOC single point with band energies, 4 runs (8 atoms, 100 k-points): from 17 s (bands at 24 k-points) to 32 s (bands at 79 k-points) on 16 vCPUs (Intel Xeon), summing to 1.8 min.", "r²SCAN+SOC single point with band energies, 2 runs (8 atoms, 100 k-points, bands at 221 k-points): 63 s to 3.2 min each on 16 vCPUs (Intel Xeon).", "BoltzTraP2, band interpolation and Boltzmann transport, 4 runs (8 atoms, 10 bands): from 18 s (433 irreducible k-points) to 30 s (668 irreducible k-points) on 4 vCPUs (AMD EPYC), summing to 95 s.", "Together these used 1.8 vCPU-hours."]}}